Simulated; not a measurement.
{"material": "ErAu on AlP(001)", "family": "metallic compounds on III–V and II–VI semiconductors", "design": {"semiconductor": "AlP", "face": "(001)", "contact": "ErAu"}, "name": "ErAu on AlP(001)", "semiconductor": "AlP", "semiconductor_face": "(001)", "contact": "ErAu", "contact_structure": "relaxed from COD 1510124", "contact_space_group": "Pm-3m", "spin": "none, so any magnetic order is left out", "terminating_element": null, "segregated_element": null, "method": "Periodic cells of alternating semiconductor and contact, each with two interfaces and its own orientation of the contact, which takes the strain. The learned potential PET-MAD chose each cell's endings and arrangement. Our DFT code then relaxed all but the semiconductor's middle in r²SCAN (PAW, 480 eV). A barrier joins r²SCAN's Fermi level to the bulk's HSE06 band edges through the electrostatic potential in that middle, with spin–orbit coupling in the valence edge. It and the interface energy are means of the cell's two interfaces. The interface energy is against the bulk semiconductor and the strained contact, whose strain energy is the learned potential's, at the chemical potentials given, which are in the middle of any range that is left free, and against the pure element for any added atoms. That with no reservoir has each cell at the potentials that favour it least, of those that the two crystals allow. A relaxation has settled once its forces are under 0.12 eV/Å and the next step promises under 0.03 eV, or once they are under 0.35 eV/Å and two steps have gained under 0.03 eV.", "check_against_measurements": {"summary": "This method failed its comparison with measurements on such contacts. Against 47 published barriers of cleanly laid contacts on III–V crystals, nearly all pure metals and two on an antimony-covered face, it was 0.30 eV off (root mean square), and 0.19 eV too low on average. The difference between two contacts on one crystal was 0.22 eV off, which is worse than the 0.17 eV of predicting none, though the difference between two semiconductors under one metal did beat that. These compounds, the ordered alloys and interface energies are unchecked. So these values are this method's, and aren't known to be a real contact's.", "properties": {}}, "notes": ["the 4f electrons of Er are held in the core, as for a trivalent atom", "every interface is clean and at 0 K; the search lets the outer 3 to 4 Å of each crystal mix, which for a reactive metal can take up most or all of the contact, as that may be only 11 Å thick", "the search is short and can miss the lowest arrangement, and the barriers have no image lowering or band bending", "the k-mesh is shifted to leave out the zone's centre, so states at a band's very edge aren't sampled; a negative barrier means that the Fermi level lies in the band, and its size is rough", "VASP supplied the band edges' small steps from the k-mesh to the true extrema, and the spin–orbit shift", "the learned potential was given Y in place of Er"], "caution": "Some of these results are doubtful; see the notes after them.", "electron_barrier_eV": 0.23, "hole_barrier_eV": 2.03, "hse06_band_gap_eV": 2.26, "interface_energy_J_per_m2": 0.15, "interface_energy_with_no_reservoir_J_per_m2": 0.97, "values_are": "means over the cells", "cells_without_a_result": 0, "barrier_standard_error_eV": 0.13, "barrier_standard_error_is": "from the difference between a cell's two interfaces", "chemical_potentials_against_the_elements_eV": {"Al": -0.75, "P": -0.75, "Er": -0.97, "Au": -0.97}, "cells": [{"contact_face": "(100)", "contact_strains_percent": [-2.1, -2.1], "area_angstrom2": 59.9, "formula": "Al36Au15Er19P40", "electron_barrier_eV": 0.28, "hole_barrier_eV": 1.98, "interface_energy_J_per_m2": -0.07, "rough_electron_barriers_at_the_semiconductors_upper_and_lower_faces_from_the_field_in_its_middle_eV": [0.54, 0.03], "k_mesh": [4, 4, 1], "largest_force_eV_per_angstrom": 0.077, "relaxation_settled": true, "thickest_mixed_layer_angstrom": 1.5, "contact_atoms": 34, "contact_atoms_over_3.6_angstrom_from_the_semiconductors": 24, "structure_from_the_learned_potential": {"lattice_angstrom": [[7.738, 0.0, 0.0], [0.0, 7.738, 0.0], [1.48, 3.417, 39.528]], "species": ["Au", "Au", "Au", "Au", "Au", "Er", "Er", "Er", "Er", "P", "P", "P", "P", "Er", "Al", "Al", "Al", "Al", "P", "P", "P", "P", "Al", "Al", "Al", "Al", "P", "P", "P", "P", "Al", "Al", "Al", "Al", "P", "P", "P", "P", "Al", "Al", "Al", "Al", "P", "P", "P", "P", "Al", "Al", "Al", "Al", "P", "P", "P", "P", "Al", "Al", "Al", "Al", "P", "P", "P", "P", "Al", "Al", "Al", "Al", "P", "P", "P", "P", "Al", "Al", "Al", "Al", "P", "P", "P", "P", "Al", "Al", "Al", "Al", "P", "P", "P", "P", "Er", "Er", "Er", "Er", "Au", "Au", "Au", "Au", "Au", "Er", "Er", "Er", "Er", "Er", "Au", "Au", "Au", "Au", "Au", "Er", "Er", "Er", "Er", "Er"], "cartesian_positions_angstrom": [[5.816, 4.951, -17.11], [2.671, 3.43, -17.089], [4.14, 0.232, -16.953], [7.698, 2.206, -16.999], [1.594, 6.522, -16.961], [0.098, 4.87, -15.044], [3.77, 5.213, -15.016], [1.944, 1.245, -14.992], [5.844, 1.457, -14.885], [7.719, 7.466, -13.779], [3.95, 7.645, -13.65], [1.96, 3.682, -13.255], [5.783, 3.842, -13.21], [5.818, 6.386, -12.22], [0.086, 3.78, -11.76], [3.798, 3.771, -11.748], [0.722, 0.039, -11.525], [3.181, 0.065, -11.428], [0.006, 5.749, -10.303], [7.713, 1.937, -10.295], [3.884, 5.744, -10.288], [3.878, 1.974, -10.234], [1.914, 1.997, -8.894], [5.811, 1.932, -8.884], [1.94, 5.8, -8.88], [5.814, 5.757, -8.84], [1.933, 0.025, -7.565], [5.807, 7.726, -7.54], [5.811, 3.839, -7.501], [1.928, 3.894, -7.502], [3.867, 3.87, -6.133], [3.865, 0.0, -6.152], [0.003, 3.873, -6.124], [0.006, -0.002, -6.149], [3.869, 5.804, -4.788], [3.869, 1.935, -4.788], [0.0, 5.804, -4.788], [0.0, 1.935, -4.788], [5.804, 1.935, -3.42], [5.804, 5.804, -3.42], [1.935, 1.935, -3.42], [1.935, 5.804, -3.42], [5.804, 3.869, -2.052], [5.804, 0.0, -2.052], [1.935, 3.869, -2.052], [1.935, 0.0, -2.052], [0.0, 0.0, -0.684], [0.0, 3.869, -0.684], [3.869, 0.0, -0.684], [3.869, 3.869, -0.684], [0.0, 1.935, 0.684], [0.0, 5.804, 0.684], [3.869, 1.935, 0.684], [3.869, 5.804, 0.684], [1.935, 5.804, 2.052], [1.935, 1.935, 2.052], [5.804, 5.804, 2.052], [5.804, 1.935, 2.052], [1.935, 0.0, 3.42], [1.935, 3.869, 3.42], [5.804, 0.0, 3.42], [5.804, 3.869, 3.42], [3.869, 3.869, 4.788], [3.869, 0.0, 4.788], [7.738, 3.869, 4.788], [7.738, 0.0, 4.788], [3.872, 5.804, 6.172], [3.887, 1.934, 6.162], [7.72, 5.803, 6.162], [7.735, 1.934, 6.169], [1.948, 1.932, 7.502], [1.92, 5.805, 7.503], [5.807, 1.927, 7.547], [5.801, 5.81, 7.548], [1.934, 3.868, 8.866], [1.936, 0.0, 8.865], [5.802, 3.868, 8.938], [5.804, 7.738, 8.956], [3.848, 3.882, 10.269], [0.02, 3.852, 10.27], [0.038, 0.032, 10.281], [3.835, 7.706, 10.284], [0.216, 5.812, 11.659], [3.645, 1.926, 11.661], [0.054, 1.946, 11.785], [3.801, 5.787, 11.783], [1.925, 3.868, 12.963], [1.934, 0.003, 13.123], [5.61, 1.906, 13.506], [5.987, 5.896, 13.493], [4.29, 7.336, 15.321], [7.29, 0.409, 15.322], [2.857, 2.156, 15.252], [0.945, 5.566, 15.249], [5.815, 3.916, 15.517], [6.54, 6.186, 17.321], [3.395, 4.709, 16.763], [0.459, 3.041, 16.782], [5.032, 1.624, 17.222], [1.917, 7.7, 17.039], [1.169, 5.218, 18.928], [6.146, 3.757, 19.012], [2.547, 2.372, 18.837], [7.477, 0.977, 18.912], [4.176, 6.88, 18.896], [6.609, 6.024, 20.972], [3.57, 4.536, 20.597], [0.496, 3.079, 21.148], [5.096, 1.413, 20.695], [1.938, 7.746, 20.671]]}, "structure_relaxed_in_r2scan": {"lattice_angstrom": [[7.738, 0.0, 0.0], [0.0, 7.738, 0.0], [1.469, 3.396, 39.331]], "species": ["Au", "Au", "Au", "Au", "Au", "Er", "Er", "Er", "Er", "P", "P", "P", "P", "Er", "Al", "Al", "Al", "Al", "P", "P", "P", "P", "Al", "Al", "Al", "Al", "P", "P", "P", "P", "Al", "Al", "Al", "Al", "P", "P", "P", "P", "Al", "Al", "Al", "Al", "P", "P", "P", "P", "Al", "Al", "Al", "Al", "P", "P", "P", "P", "Al", "Al", "Al", "Al", "P", "P", "P", "P", "Al", "Al", "Al", "Al", "P", "P", "P", "P", "Al", "Al", "Al", "Al", "P", "P", "P", "P", "Al", "Al", "Al", "Al", "P", "P", "P", "P", "Er", "Er", "Er", "Er", "Au", "Au", "Au", "Au", "Au", "Er", "Er", "Er", "Er", "Er", "Au", "Au", "Au", "Au", "Au", "Er", "Er", "Er", "Er", "Er"], "cartesian_positions_angstrom": [[5.827, 5.025, -17.089], [2.676, 3.432, -17.055], [4.158, 0.241, -16.926], [7.709, 2.189, -16.946], [1.566, 6.553, -16.913], [0.107, 4.856, -15.065], [3.742, 5.236, -15.068], [1.95, 1.237, -14.99], [5.87, 1.455, -14.885], [7.715, 7.451, -13.773], [3.969, 7.641, -13.648], [1.949, 3.662, -13.254], [5.782, 3.827, -13.237], [5.819, 6.36, -12.262], [0.073, 3.788, -11.792], [3.807, 3.767, -11.792], [0.698, 0.023, -11.54], [3.2, 0.043, -11.444], [-0.003, 5.738, -10.306], [7.716, 1.944, -10.314], [3.88, 5.72, -10.3], [3.88, 1.974, -10.258], [1.917, 1.998, -8.929], [5.812, 1.927, -8.922], [1.936, 5.793, -8.914], [5.809, 5.761, -8.875], [1.932, 0.02, -7.579], [5.805, 7.726, -7.549], [5.809, 3.839, -7.516], [1.929, 3.89, -7.51], [3.868, 3.869, -6.152], [3.861, -0.0, -6.174], [0.0, 3.872, -6.146], [0.007, -0.002, -6.172], [3.869, 5.804, -4.788], [3.869, 1.935, -4.788], [0.0, 5.804, -4.788], [0.0, 1.935, -4.788], [5.804, 1.935, -3.42], [5.804, 5.804, -3.42], [1.935, 1.935, -3.42], [1.935, 5.804, -3.42], [5.804, 3.869, -2.052], [5.804, 0.0, -2.052], [1.935, 3.869, -2.052], [1.935, 0.0, -2.052], [0.0, 0.0, -0.684], [0.0, 3.869, -0.684], [3.869, 0.0, -0.684], [3.869, 3.869, -0.684], [0.0, 1.935, 0.684], [0.0, 5.804, 0.684], [3.869, 1.935, 0.684], [3.869, 5.804, 0.684], [1.935, 5.804, 2.052], [1.935, 1.935, 2.052], [5.804, 5.804, 2.052], [5.804, 1.935, 2.052], [1.935, 0.0, 3.42], [1.935, 3.869, 3.42], [5.804, 0.0, 3.42], [5.804, 3.869, 3.42], [3.869, 3.869, 4.788], [3.869, 0.0, 4.788], [7.738, 3.869, 4.788], [7.738, 0.0, 4.788], [3.876, 5.806, 6.17], [3.885, 1.934, 6.162], [7.724, 5.805, 6.161], [7.734, 1.933, 6.169], [1.947, 1.935, 7.534], [1.923, 5.807, 7.534], [5.805, 1.929, 7.574], [5.806, 5.812, 7.573], [1.936, 3.872, 8.892], [1.936, 0.002, 8.899], [5.806, 3.872, 8.952], [5.806, 7.739, 8.972], [3.857, 3.883, 10.307], [0.017, 3.86, 10.309], [0.03, 0.04, 10.329], [3.844, 7.702, 10.326], [0.211, 5.816, 11.694], [3.671, 1.925, 11.686], [0.074, 1.961, 11.807], [3.8, 5.785, 11.807], [1.939, 3.862, 12.977], [1.937, 0.006, 13.173], [5.642, 1.888, 13.53], [5.976, 5.906, 13.527], [4.256, 7.316, 15.304], [7.329, 0.426, 15.318], [2.824, 2.177, 15.251], [0.962, 5.528, 15.238], [5.82, 3.911, 15.515], [6.525, 6.185, 17.25], [3.39, 4.693, 16.726], [0.46, 3.038, 16.782], [5.046, 1.606, 17.133], [1.923, 7.704, 16.993], [1.166, 5.296, 18.866], [6.078, 3.77, 18.935], [2.596, 2.341, 18.777], [7.464, 0.938, 18.826], [4.165, 6.853, 18.832], [6.605, 6.019, 20.902], [3.543, 4.533, 20.514], [0.482, 3.091, 20.961], [5.078, 1.408, 20.592], [1.927, 7.752, 20.59]]}}, {"contact_face": "(110)", "contact_strains_percent": [3.8, -2.1], "area_angstrom2": 89.8, "formula": "Al48Au29Er32P55", "electron_barrier_eV": 0.18, "hole_barrier_eV": 2.08, "interface_energy_J_per_m2": 0.37, "k_mesh": [4, 4, 1], "largest_force_eV_per_angstrom": 0.046, "relaxation_settled": true, "thickest_mixed_layer_angstrom": 2.9, "contact_atoms": 61, "contact_atoms_over_3.6_angstrom_from_the_semiconductors": 34, "structure_from_the_learned_potential": {"lattice_angstrom": [[3.869, 7.738, 0.0], [-7.738, 7.738, 0.0], [0.352, 0.588, 39.321]], "species": ["Au", "Au", "Au", "Au", "Er", "Er", "Au", "Er", "Er", "Au", "Er", "P", "Au", "P", "Au", "Au", "Er", "Er", "Er", "Er", "Er", "Er", "Au", "P", "P", "P", "P", "P", "Al", "Al", "Al", "Al", "Al", "Al", "P", "P", "P", "P", "P", "P", "Al", "Al", "Al", "Al", "Al", "Al", "P", "P", "P", "P", "P", "P", "Al", "Al", "Al", "Al", "Al", "Al", "P", "P", "P", "P", "P", "P", "Al", "Al", "Al", "Al", "Al", "Al", "P", "P", "P", "P", "P", "P", "Al", "Al", "Al", "Al", "Al", "Al", "P", "P", "P", "P", "P", "P", "Al", "Al", "Al", "Al", "Al", "Al", "P", "P", "P", "P", "P", "P", "Al", "Al", "Al", "Al", "Al", "Al", "P", "P", "P", "P", "P", "P", "Al", "Al", "Al", "Al", "Al", "Al", "P", "P", "P", "P", "P", "P", "Er", "Er", "Er", "Er", "Er", "Er", "Au", "Au", "Au", "Au", "Er", "Au", "Er", "Au", "Er", "Au", "Au", "Au", "Er", "Er", "Er", "Au", "Er", "Au", "Er", "Au", "Er", "Au", "Er", "Au", "Er", "Au", "Er", "Au", "Er", "Au", "Er", "Au", "Er", "Au"], "cartesian_positions_angstrom": [[-3.172, 4.849, -15.248], [-5.024, 9.128, -15.523], [-2.231, 10.826, -15.312], [0.177, 6.423, -15.413], [-5.794, 6.224, -15.163], [-5.042, 12.12, -14.996], [2.94, 7.387, -15.269], [-2.419, 7.793, -14.855], [0.821, 9.605, -15.274], [-0.492, 3.442, -15.793], [0.425, 1.669, -13.618], [0.378, 4.544, -13.513], [-3.688, 13.914, -12.865], [-0.738, 9.17, -12.982], [-3.957, 6.181, -12.843], [-4.311, 9.459, -12.904], [1.221, 7.206, -12.563], [-2.11, 11.523, -12.044], [-2.148, 7.736, -11.057], [-1.84, 4.047, -11.942], [-5.773, 7.675, -10.993], [-5.761, 11.658, -11.321], [0.085, 9.747, -10.69], [0.129, 2.006, -10.492], [-3.88, 13.495, -10.3], [-3.906, 5.539, -10.264], [-3.881, 9.747, -10.243], [-0.085, 5.842, -10.342], [1.974, 9.686, -9.135], [-1.754, 9.796, -8.928], [-1.976, 13.352, -8.799], [1.885, 5.935, -8.877], [-5.84, 9.776, -8.804], [-1.931, 5.674, -8.775], [1.916, 3.97, -7.503], [-5.811, 7.713, -7.598], [-1.906, 3.744, -7.512], [-1.952, 7.751, -7.606], [-1.934, 11.542, -7.387], [1.94, 7.852, -7.573], [-0.017, 0.003, -6.168], [-0.011, 3.87, -6.119], [-0.005, 7.749, -6.181], [0.047, 11.598, -6.111], [-3.862, 7.742, -6.177], [-3.902, 11.606, -6.103], [0.0, 1.935, -4.788], [0.0, 5.804, -4.788], [0.0, 9.673, -4.788], [-3.869, 5.804, -4.788], [-3.869, 9.673, -4.788], [-3.869, 13.542, -4.788], [-5.804, 5.804, -3.42], [-5.804, 9.673, -3.42], [1.935, 5.804, -3.42], [1.935, 9.673, -3.42], [-1.935, 5.804, -3.42], [-1.935, 9.673, -3.42], [-5.804, 7.738, -2.052], [-5.804, 11.608, -2.052], [1.935, 7.738, -2.052], [-1.935, 3.869, -2.052], [-1.935, 7.738, -2.052], [-1.935, 11.608, -2.052], [0.0, 11.608, -0.684], [-3.869, 7.738, -0.684], [-3.869, 11.608, -0.684], [0.0, 0.0, -0.684], [0.0, 3.869, -0.684], [0.0, 7.738, -0.684], [-3.869, 5.804, 0.684], [-3.869, 9.673, 0.684], [-3.869, 13.542, 0.684], [0.0, 1.935, 0.684], [0.0, 5.804, 0.684], [0.0, 9.673, 0.684], [1.935, 9.673, 2.052], [-1.935, 5.804, 2.052], [-1.935, 9.673, 2.052], [-1.935, 13.542, 2.052], [-5.804, 9.673, 2.052], [1.935, 5.804, 2.052], [-1.935, 3.869, 3.42], [-1.935, 7.738, 3.42], [-1.935, 11.608, 3.42], [-5.804, 7.738, 3.42], [-5.804, 11.608, 3.42], [1.935, 7.738, 3.42], [0.0, 0.0, 4.788], [0.0, 3.869, 4.788], [0.0, 7.738, 4.788], [-3.869, 3.869, 4.788], [-3.869, 7.738, 4.788], [-3.869, 11.608, 4.788], [-0.008, 1.928, 6.186], [0.007, 5.81, 6.186], [0.005, 9.662, 6.182], [-3.87, 5.803, 6.156], [-3.87, 9.674, 6.156], [-3.875, 13.552, 6.181], [-5.792, 9.67, 7.507], [-5.794, 5.804, 7.506], [-1.946, 9.67, 7.507], [-1.948, 5.806, 7.506], [1.939, 5.829, 7.552], [1.93, 9.647, 7.553], [-5.775, 11.608, 8.888], [-1.964, 3.868, 8.888], [-5.72, 7.732, 8.891], [-1.935, 11.606, 8.89], [-2.023, 7.741, 8.891], [1.934, 7.737, 9.031], [0.001, 3.874, 10.174], [-7.588, 7.731, 10.252], [-0.15, 7.742, 10.249], [-3.852, 11.602, 10.256], [-0.017, 11.61, 10.256], [-3.872, 7.735, 10.392], [0.063, 1.992, 11.656], [-0.073, 5.749, 11.66], [-3.803, 9.708, 11.77], [-3.952, 5.761, 11.772], [-3.857, 13.488, 11.813], [-0.02, 9.721, 11.811], [1.934, 7.737, 12.444], [-1.943, 11.595, 12.899], [-1.871, 3.773, 12.946], [1.867, 3.951, 12.959], [-1.794, 8.324, 13.707], [-5.96, 7.106, 13.747], [-0.242, 1.55, 14.206], [0.268, 6.178, 14.212], [-4.509, 9.567, 14.24], [-3.245, 5.884, 14.235], [1.959, 7.712, 16.142], [1.481, 4.637, 16.4], [-4.274, 4.515, 16.435], [-1.465, 3.076, 16.382], [-3.482, 10.943, 16.451], [-3.871, 7.738, 16.442], [-0.981, 9.275, 16.442], [-2.886, 13.931, 16.522], [-1.299, 6.147, 16.571], [-6.443, 9.298, 16.6], [-4.626, 13.179, 18.878], [-5.134, 10.005, 19.242], [0.78, 9.947, 18.831], [0.444, 6.932, 18.866], [-5.382, 6.965, 19.133], [-1.873, 11.591, 18.938], [0.018, 3.864, 18.96], [-0.339, 0.756, 19.022], [-2.346, 8.491, 19.007], [-2.758, 5.282, 19.106], [1.881, 7.71, 21.45], [1.721, 4.717, 21.372], [-4.305, 4.604, 21.572], [-0.811, 9.268, 21.781], [-6.747, 9.43, 21.807], [-3.248, 13.961, 21.658], [-1.192, 6.121, 21.573], [-1.735, 3.05, 21.226], [-3.413, 10.825, 21.468], [-3.718, 7.751, 21.692]]}, "structure_relaxed_in_r2scan": {"lattice_angstrom": [[3.869, 7.738, 0.0], [-7.738, 7.738, 0.0], [0.367, 0.607, 38.986]], "species": ["Au", "Au", "Au", "Au", "Er", "Er", "Au", "Er", "Er", "Au", "Er", "P", "Au", "P", "Au", "Au", "Er", "Er", "Er", "Er", "Er", "Er", "Au", "P", "P", "P", "P", "P", "Al", "Al", "Al", "Al", "Al", "Al", "P", "P", "P", "P", "P", "P", "Al", "Al", "Al", "Al", "Al", "Al", "P", "P", "P", "P", "P", "P", "Al", "Al", "Al", "Al", "Al", "Al", "P", "P", "P", "P", "P", "P", "Al", "Al", "Al", "Al", "Al", "Al", "P", "P", "P", "P", "P", "P", "Al", "Al", "Al", "Al", "Al", "Al", "P", "P", "P", "P", "P", "P", "Al", "Al", "Al", "Al", "Al", "Al", "P", "P", "P", "P", "P", "P", "Al", "Al", "Al", "Al", "Al", "Al", "P", "P", "P", "P", "P", "P", "Al", "Al", "Al", "Al", "Al", "Al", "P", "P", "P", "P", "P", "P", "Er", "Er", "Er", "Er", "Er", "Er", "Au", "Au", "Au", "Au", "Er", "Au", "Er", "Au", "Er", "Au", "Au", "Au", "Er", "Er", "Er", "Au", "Er", "Au", "Er", "Au", "Er", "Au", "Er", "Au", "Er", "Au", "Er", "Au", "Er", "Au", "Er", "Au", "Er", "Au"], "cartesian_positions_angstrom": [[-3.216, 4.848, -15.202], [-5.09, 9.068, -15.436], [-2.26, 10.811, -15.253], [0.116, 6.414, -15.334], [-5.827, 6.207, -15.029], [-5.052, 12.076, -14.887], [2.914, 7.351, -15.162], [-2.474, 7.789, -14.774], [0.795, 9.568, -15.205], [-0.605, 3.43, -15.631], [0.407, 1.636, -13.577], [0.347, 4.503, -13.486], [-3.755, 13.901, -12.765], [-0.71, 9.175, -12.94], [-3.938, 6.119, -12.769], [-4.354, 9.46, -12.842], [1.176, 7.154, -12.588], [-2.16, 11.475, -12.062], [-2.15, 7.772, -11.076], [-1.806, 4.028, -11.882], [-5.782, 7.667, -11.006], [-5.742, 11.655, -11.339], [0.046, 9.807, -10.601], [0.14, 2.017, -10.512], [-3.846, 13.433, -10.262], [-3.874, 5.536, -10.249], [-3.903, 9.73, -10.216], [-0.061, 5.873, -10.345], [2.013, 9.714, -9.141], [-1.842, 9.801, -8.916], [-1.934, 13.35, -8.808], [1.912, 5.932, -8.898], [-5.849, 9.771, -8.825], [-1.925, 5.693, -8.796], [1.911, 3.965, -7.513], [-5.81, 7.718, -7.61], [-1.888, 3.771, -7.512], [-1.945, 7.755, -7.604], [-1.933, 11.553, -7.374], [1.945, 7.852, -7.586], [-0.009, 0.002, -6.195], [-0.002, 3.872, -6.132], [0.001, 7.751, -6.208], [0.06, 11.598, -6.131], [-3.866, 7.742, -6.204], [-3.91, 11.608, -6.123], [0.0, 1.935, -4.788], [0.0, 5.804, -4.788], [0.0, 9.673, -4.788], [-3.869, 5.804, -4.788], [-3.869, 9.673, -4.788], [-3.869, 13.542, -4.788], [-5.804, 5.804, -3.42], [-5.804, 9.673, -3.42], [1.935, 5.804, -3.42], [1.935, 9.673, -3.42], [-1.935, 5.804, -3.42], [-1.935, 9.673, -3.42], [-5.804, 7.738, -2.052], [-5.804, 11.608, -2.052], [1.935, 7.738, -2.052], [-1.935, 3.869, -2.052], [-1.935, 7.738, -2.052], [-1.935, 11.608, -2.052], [0.0, 11.608, -0.684], [-3.869, 7.738, -0.684], [-3.869, 11.608, -0.684], [0.0, 0.0, -0.684], [0.0, 3.869, -0.684], [0.0, 7.738, -0.684], [-3.869, 5.804, 0.684], [-3.869, 9.673, 0.684], [-3.869, 13.542, 0.684], [0.0, 1.935, 0.684], [0.0, 5.804, 0.684], [0.0, 9.673, 0.684], [1.935, 9.673, 2.052], [-1.935, 5.804, 2.052], [-1.935, 9.673, 2.052], [-1.935, 13.542, 2.052], [-5.804, 9.673, 2.052], [1.935, 5.804, 2.052], [-1.935, 3.869, 3.42], [-1.935, 7.738, 3.42], [-1.935, 11.608, 3.42], [-5.804, 7.738, 3.42], [-5.804, 11.608, 3.42], [1.935, 7.738, 3.42], [0.0, 0.0, 4.788], [0.0, 3.869, 4.788], [0.0, 7.738, 4.788], [-3.869, 3.869, 4.788], [-3.869, 7.738, 4.788], [-3.869, 11.608, 4.788], [-0.011, 1.927, 6.181], [0.012, 5.81, 6.181], [0.01, 9.661, 6.178], [-3.871, 5.804, 6.15], [-3.865, 9.671, 6.15], [-3.877, 13.552, 6.177], [-5.792, 9.664, 7.523], [-5.795, 5.795, 7.53], [-1.94, 9.672, 7.531], [-1.945, 5.803, 7.526], [1.939, 5.827, 7.585], [1.932, 9.64, 7.586], [-5.77, 11.592, 8.888], [-1.964, 3.872, 8.891], [-5.724, 7.727, 8.9], [-1.932, 11.603, 8.903], [-2.013, 7.739, 8.903], [1.935, 7.732, 9.06], [0.004, 3.859, 10.192], [-7.576, 7.729, 10.293], [-0.16, 7.725, 10.296], [-3.858, 11.585, 10.292], [-0.007, 11.614, 10.294], [-3.87, 7.73, 10.412], [0.038, 1.995, 11.657], [-0.034, 5.716, 11.661], [-3.762, 9.7, 11.786], [-3.979, 5.762, 11.785], [-3.86, 13.474, 11.838], [-0.008, 9.719, 11.841], [1.935, 7.721, 12.437], [-1.935, 11.593, 12.904], [-1.837, 3.78, 13.031], [1.837, 3.919, 13.037], [-1.806, 8.412, 13.78], [-5.944, 7.031, 13.799], [-0.234, 1.48, 14.171], [0.248, 6.222, 14.18], [-4.553, 9.54, 14.232], [-3.185, 5.917, 14.212], [1.965, 7.699, 16.074], [1.528, 4.655, 16.383], [-4.28, 4.543, 16.38], [-1.492, 3.086, 16.33], [-3.487, 10.951, 16.413], [-3.868, 7.733, 16.425], [-1.032, 9.346, 16.433], [-2.872, 13.911, 16.518], [-1.286, 6.151, 16.49], [-6.46, 9.312, 16.497], [-4.631, 13.176, 18.807], [-5.142, 9.997, 19.095], [0.782, 9.973, 18.702], [0.446, 6.969, 18.745], [-5.41, 6.983, 19.04], [-1.865, 11.571, 18.84], [0.025, 3.876, 18.83], [-0.354, 0.714, 18.87], [-2.339, 8.49, 18.919], [-2.786, 5.322, 18.961], [1.876, 7.736, 21.269], [1.705, 4.727, 21.24], [-4.297, 4.621, 21.383], [-0.814, 9.292, 21.6], [-6.774, 9.44, 21.61], [-3.26, 14.017, 21.492], [-1.192, 6.14, 21.378], [-1.719, 3.065, 21.036], [-3.431, 10.824, 21.302], [-3.66, 7.719, 21.544]]}}], "notes_on_the_results": {"known_limit": "Where our DFT code holds a lanthanide's 4f shell in the core, it uses pslibrary's PAW files with an added f projector. That projector was set by agreement with VASP, so a repeat in VASP isn't wholly independent. ", "notes": ["in cells 1 and 2 the two interfaces together are rich in the semiconductor's anions, as the search could choose among a face's endings and add atoms; a real contact with fewer to draw on could have another barrier", "at electron barriers under 0.04 eV the Fermi level is inside r²SCAN's own conduction band, whose electrons may hold the barrier up", "in all of its cells the two crystals have mixed, so the interface isn't abrupt: the barrier there is that of the mixed layer found, and not of the contact's own crystal and face, and the interface energy includes the heat of that reaction, as far as this thin cell and short search let it go", "the search could add or remove atoms at the chemical potentials given, as if from a reservoir, and the interface energy includes what that gained; had the two crystals been their only source, with pure elements left over, the same cells would give 0.97 J/m², or less if those elements reacted in turn"]}, "run_times": ["structure search with the learned potential PET-MAD, 3 runs (106 to 164 atoms): 545 to 723 s each on 16 vCPUs (AMD EPYC).", "r²SCAN relaxation in our DFT code, 2 runs (110 to 164 atoms): 58 to 164 s each on 16 vCPUs (AMD EPYC).", "r²SCAN single point in our DFT code (110 atoms): 305 s on 16 vCPUs (AMD EPYC).", "r²SCAN single point in our DFT code (164 atoms): 265 s on 16 vCPUs (AMD EPYC)."]}